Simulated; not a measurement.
{"formula": "LaSe2F", "space_group": "Pm", "property": "band gap under pressure", "method": {"name": "r²SCAN+rVV10, from cells of slightly less and more volume with the shape and atoms relaxed, at 0 K", "program": "dft", "known_error": "In our tests of r²SCAN on nine mostly stiff crystals without moments, the gap's dE/d ln V was on average 1.0 eV from the measured one and its dE/dP 7 meV per GPa, though a soft crystal's error per GPa can be many times that."}, "caution": "The crystal's structure or ground state is in some doubt; see the notes after the results.", "structure": {"cell": {"a": 6.462, "b": 4.273, "c": 7.392, "beta": 100.64}, "sites": [["La", "1a", 0, 0, 0], ["La", "1b", 0.2775, 0.5, 0.6537], ["Se", "1a", 0.352, 0, 0.3645], ["Se", "1a", 0.9955, 0, 0.4082], ["Se", "1b", 0.6612, 0.5, 1.001], ["Se", "1b", 0.7599, 0.5, 0.7047], ["F", "1a", 0.2635, 0, 0.8008], ["F", "1b", 0.1669, 0.5, 0.9832]], "relaxed_in": "r²SCAN+rVV10", "starting_structure": "a calculated one from the Alexandria database"}, "values": {"gap_slope_with_pressure_meV_per_GPa": -76.7, "gap_slope_with_log_volume_eV": 2.83, "least_direct_gap_slope_with_log_volume_eV": 2.83, "hydrostatic_bulk_modulus_GPa": 36.9}, "ground_state": {"method": "r²SCAN+rVV10", "program": "dft", "energy_above_hull_meV_per_atom": 114, "band_gap_eV": 0.7, "magnetic_order": "none"}, "notes_on_the_results": {"notes": ["With 2% less and more volume (steps of 0.02 in ln V), and the shape and atoms relaxed, the pressure changes by +0.76 and −0.71 GPa, which is a bulk modulus of 36.9 GPa. Each 1% of volume changes a by 0.43%, b by 0.13% and c by 0.57%, and the angles too.", "The r²SCAN+rVV10 gap changes by −56 meV when squeezed and by +57 meV when stretched, so dE/d ln V is 2.83 eV and dE/dP is −76.7 meV per GPa.", "The gap stays direct, so the least direct gap has nearly the same slope.", "The remaining notes are on the crystal's structure and ground state.", "At its size, the gap in r²SCAN+rVV10 is typically 20 to 40% too narrow, by our tests, and can be under half the real one."]}, "run_times": {"this_property": ["r²SCAN+rVV10 relaxation in a fixed cell, 9 runs (8 atoms, 180 k-points): from 11 s (3 steps) to 46 s (5 steps) on 16 vCPUs, summing to 3.3 min.", "r²SCAN+rVV10 single point with band energies, 3 runs (8 atoms, 120 k-points): from 15 s (bands at 57 k-points) to 18 s (bands at 62 k-points) on 16 vCPUs (Intel Xeon), summing to 51 s.", "Together these used 67 vCPU-minutes."]}}